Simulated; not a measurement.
{"formula": "Cs4BeBi2", "space_group": "R-3m", "property": "refractive index and optical absorption", "method": {"name": "r²SCAN+rVV10 by independent particles, moved to HSE06's gap, without excitons, local fields, phonons or spin–orbit coupling", "program": "dft", "known_error": "In our tests on 54 crystals with direct gaps over 1.2 eV, it missed the refractive index measured below the gap by 3% on average, while Abbe numbers were about a quarter too high, and absorption near the edge was often only half the measured."}, "notes": ["If p, d or f levels of Bi form a band edge, spin–orbit coupling mixes them, which can brighten a weak or forbidden transition, though not one that parity forbids, and can shrink the spread between polarisations.", "The onsets share the error of HSE06's gap. In our tests on 56 compounds of Tl, Pb or Bi, HSE06 without spin–orbit coupling missed the measured gap by 0.5 eV on average, and was usually too wide.", "The remaining notes are on the crystal's structure and ground state.", "Without spin–orbit coupling, the gap in r²SCAN+rVV10 of a compound of Pb, Bi or Po can be far wider than the real one, as it is in PbTe and Bi₂Te₃.", "With spin–orbit coupling a gap in r²SCAN+rVV10 is usually too narrow, so it needn't be nearer the real one than the gap without."], "caution": "Some of these results are doubtful; see the notes after them.", "structure": {"cell": {"a": 6.458, "c": 29.758}, "sites": [["Cs", "6c", 0, 0, 0.2077], ["Cs", "6c", 0, 0, 0.3625], ["Be", "3a", 0, 0, 0], ["Bi", "6c", 0, 0, 0.0785]], "relaxed_in": "r²SCAN+rVV10", "starting_structure": "a calculated one from the Alexandria database"}, "values": {"refractive_index_at_long_wavelengths": 2.38, "electronic_permittivity": 5.68, "refractive_index_at_589_nm": 3.21, "refractive_index_at_589_nm_by_polarisation": {"across c": 2.86, "along c": 3.81}, "birefringence_at_long_wavelengths": 0.338, "birefringence_at_589_nm": 0.941, "abbe_number": null, "onset_of_direct_absorption_at_1_per_μm_eV": 1.91, "onset_above_band_gap_eV": 0.65, "onset_of_direct_absorption_at_10_per_μm_eV": 2.2, "direct_absorption_at_589_nm_per_μm": 4.7, "efficiency_of_an_ideal_solar_cell_0.5_μm_thick_by_direct_absorption_percent": 16.8}, "ground_state": {"method": "r²SCAN+rVV10", "program": "dft", "energy_above_hull_meV_per_atom": 45, "magnetic_order": "none"}, "notes_on_the_results": {"notes": ["Every transition is moved up by 0.25 eV, which makes the least direct gap 1.43 eV, as in HSE06. The band gap in HSE06 is 1.26 eV, and without phonons nothing is absorbed between the two.", "The transition across r²SCAN+rVV10's least direct gap, at Γ, is forbidden or nearly so: its Kane energy 2|p|²/m is under 0.01 eV. The first transition at that point whose mean Kane energy is 1 eV or more lies 0.68 eV higher.", "Direct absorption that is under 1 per μm, but can still matter in a thick piece, begins at the least direct gap of 1.43 eV.", "Some polarisation reaches 1 per μm at 1.85 eV, and at 1.93 eV all of them do, a spread of 0.08 eV. By axis, it is first reached at 1.93 eV across c and 1.85 eV along c.", "Up to 8 eV, the mean ε₂, smoothed by 0.1 eV, has peaks of 7.1 at 2.7 eV, 6.8 at 4.0 eV and 4.6 at 5.1 eV.", "Light of 589 nm lies above the direct gap, so the index there is the real part of a complex one, which we haven't tested and which can change fast with the wavelength. The mean index rises by 0.3845 from 656 to 486 nm, for an Abbe number of 5.8, which doesn't count, since the crystal absorbs at or near those wavelengths.", "Sunlight (AM1.5G) offers 37.0 mA/cm² above the band gap of 1.26 eV, of which a film 500 nm thick on a mirror, with no reflection at its front, absorbs 19.2 by direct transitions. With only the radiative loss of a perfect absorber with that gap, a film's efficiency would be 16.8%.", "Spin–orbit coupling, which is left out, narrows the least direct gap by 0.48 eV, and may move the onsets by as much. The absorption at 589 nm could then be much stronger. A solar cell's efficiency could be far from this one."]}, "run_times": {"this_property": ["HSE06 single point with band energies (7 atoms, 49 k-points, bands at 3 k-points): 26 s on 16 vCPUs (Intel Xeon).", "r²SCAN+rVV10 single point with independent-particle optics (7 atoms, 49 k-points, 93 bands, k·p interpolation between the k-points): 28 s on 4 vCPUs (Intel Xeon).", "r²SCAN+rVV10 single point with independent-particle optics (7 atoms, 49 k-points, 1 k-point for the optics, 15 empty bands): 21 s on 4 vCPUs (Intel Xeon).", "Together these used 10 vCPU-minutes."]}}